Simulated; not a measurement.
{"formula": "C12H13Fe2NO6S2", "space_group": "P-1", "property": "Mössbauer parameters", "of": {"nucleus": "57Fe"}, "method": {"name": "r²SCAN+rVV10", "program": "dft", "known_error": "In our tests its isomer shifts missed 37 measured ones by 0.07 mm/s on average, and its splittings were typically a quarter off, but far more in FeSi, FeP and FeSe and where d orbitals are nearly degenerate."}, "notes": ["The parameters are for atoms at rest. Velocities are for the γ ray of 14.41 keV. The splitting has the sign of eQVzz, for the excited level's tabulated quadrupole moment Q of +160 mb (Stone, IAEA, INDC(NDS)-0833, 2021). A site's number counts its element's sites in the structure's order.", "The isomer shift is against α-iron, at room temperature, from the density at the nucleus by a straight line that is fitted to the measured shifts of 37 sites.", "The remaining notes are on the crystal's structure and ground state.", "In a crystal of molecules, the gap in r²SCAN+rVV10 was typically 35 to 45% narrower than by G₀W₀ in our tests."], "structure": {"cell": {"a": 7.244, "b": 11.188, "c": 11.429, "alpha": 115.35, "beta": 95.66, "gamma": 98.79}, "sites": [["N", "2i", 0.2338, 0.1303, 0.3164], ["H", "2i", 0.017, 0.6205, 0.607], ["H", "2i", 0.0438, 0.7635, 0.7594], ["H", "2i", 0.0882, 0.7854, 0.6194], ["H", "2i", 0.1126, 0.1176, 0.1373], ["H", "2i", 0.1836, 0.2566, 0.5628], ["H", "2i", 0.2129, 0.4231, 0.58], ["H", "2i", 0.2996, 0.3421, 0.2392], ["H", "2i", 0.3337, 0.4715, 0.4009], ["H", "2i", 0.3551, 0.1061, 0.1481], ["H", "2i", 0.4102, 0.3481, 0.5691], ["H", "2i", 0.4128, 0.1448, 0.4786], ["H", "2i", 0.4893, 0.3587, 0.3597], ["H", "2i", 0.531, 0.1321, 0.3455], ["Fe", "2i", 0.0882, 0.7979, 0.2143], ["Fe", "2i", 0.3788, 0.7962, 0.1114], ["C", "2i", -0.0027, 0.7245, 0.6536], ["C", "2i", 0.0577, 0.1031, 0.6877], ["C", "2i", 0.0752, 0.3319, 0.9221], ["C", "2i", 0.1179, 0.6918, 0.29], ["C", "2i", 0.2112, 0.2747, 0.3834], ["C", "2i", 0.22, 0.0799, 0.177], ["C", "2i", 0.2584, 0.3278, 0.5323], ["C", "2i", 0.2984, 0.675, 0.9444], ["C", "2i", 0.3412, 0.3662, 0.3427], ["C", "2i", 0.396, 0.1, 0.3719], ["C", "2i", 0.4195, 0.1013, 0.8975], ["C", "2i", 0.4813, 0.6824, 0.1526], ["O", "2i", 0.1531, 0.0407, 0.6231], ["O", "2i", 0.1445, 0.6246, 0.3398], ["O", "2i", 0.1747, 0.4162, 0.0148], ["O", "2i", 0.2396, 0.599, 0.8365], ["O", "2i", 0.2874, 0.0288, 0.8961], ["O", "2i", 0.4544, 0.3912, 0.8192], ["S", "2i", 0.144, 0.895, 0.0817], ["S", "2i", 0.378, 0.9192, 0.3264]], "relaxed_in": "r²SCAN+rVV10", "starting_structure": "a measured one from the Crystallography Open Database"}, "values": {"sites": {"Fe1": {"isomer_shift_mm_per_s": -0.2, "quadrupole_splitting_mm_per_s": -0.7, "Vzz_1e21_V_per_m2": -4.19, "asymmetry": 0.2, "Vzz_axis": "towards a neighbouring C"}, "Fe2": {"isomer_shift_mm_per_s": -0.21, "quadrupole_splitting_mm_per_s": -0.6, "Vzz_1e21_V_per_m2": -3.53, "asymmetry": 0.37, "Vzz_axis": "at 17° to its shortest bond (to C)"}}, "mean_isomer_shift_mm_per_s": -0.21}, "ground_state": {"method": "r²SCAN+rVV10", "program": "dft", "energy_above_hull_meV_per_atom": 255, "magnetic_order": "none"}, "notes_on_the_results": {"notes": ["By Löwdin's projections, Fe1's d orbitals hold 6.91 electrons, and dxy + dx²−y² − (dxz + dyz)/2 − dz² is −0.14, with z along the axis of Vzz; Fe2's d orbitals hold 6.91 electrons, and dxy + dx²−y² − (dxz + dyz)/2 − dz² is −0.10, with z along the axis of Vzz. These counts move charge from anions to cations, so they compare only between sites with like neighbours, and to about 0.03 electron. A positive imbalance makes Vzz more positive, but uneven p orbitals, which aren't counted, often outweigh it.", "The remaining notes are on the crystal's structure and ground state.", "Its volume ends 6% smaller than in the measured structure from which it began. The calculation leaves out thermal and zero-point expansion."]}, "run_times": {"this_property": ["r²SCAN+rVV10 single point with electric field gradients (72 atoms, 54 k-points): 43 s on 16 vCPUs (AMD EPYC).", "r²SCAN+rVV10 single point (72 atoms, 54 k-points): 86 s on 16 vCPUs (Intel Xeon).", "Together these used 34 vCPU-minutes."]}}